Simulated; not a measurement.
{"formula": "CrCuGa2", "space_group": "P4/mmm", "property": "altermagnetism and spin splitting", "method": {"name": "r²SCAN", "program": "dft", "known_error": "Its classing of a given order agreed with a second analysis for all 137 antiferromagnets in our tests, so it is as sure as the calculated order and structure."}, "notes": ["The remaining notes are on the crystal's structure and ground state.", "r²SCAN puts the magnetic metals Cr, Fe and Co too low in energy beside many of their compounds, so one that has been made can seem unstable, most of all where that element is among its competing phases.", "r²SCAN can give a metal moments that are too large, or that the real one lacks, and can choose the wrong order."], "caution": "The crystal's structure or ground state is in some doubt; see the notes after the results.", "structure": {"cell": {"a": 3.859, "c": 3.699}, "sites": [["Cr", "1a", 0, 0, 0], ["Cu", "1c", 0.5, 0.5, 0], ["Ga", "2e", 0, 0.5, 0.5]], "relaxed_in": "r²SCAN", "starting_structure": "a calculated one from the Alexandria database"}, "values": {"is_altermagnet": false, "largest_spin_moment_within_a_sphere_μB": 3.04}, "ground_state": {"method": "r²SCAN", "program": "dft", "energy_above_hull_meV_per_atom": 49, "magnetic_order": "antiferromagnetic"}, "notes_on_the_results": {"notes": ["In the calculated order, spins are opposed in all of the Cr–Cr pairs at 3.70 Å and in half at 3.86 Å. The real crystal's pattern can be another.", "It isn't an altermagnet, since a translation takes one spin's atoms to the other's, which makes the two spins' bands the same at every k-point. None of the orders that were searched is one.", "The remaining notes are on the crystal's structure and ground state.", "In its magnetic order, a distortion strains the crystal by up to 0.3%, which is averaged out in the structure that is given."]}}